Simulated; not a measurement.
{"formula": "GdAu2In", "space_group": "Fm-3m", "property": "relaxed structure and formation energy", "method": {"name": "r²SCAN", "program": "dft", "known_error": "On alloys and other crystals with few anions or none in our tests, it missed measured formation enthalpies by 0.05 eV per atom and volumes by 1.5% on average. Its competing phases and elements may have used one too. Put on one zero, their energies agreed within 0.13 meV per atom in nine of ten, but about one magnetic run in fifty ended in another state."}, "notes": ["A learned potential took the relaxation's first steps, and DFT finished it. No distortion of lower symmetry was looked for, except any that an order of spins or orbitals brings, so the crystal may be unstable against one.", "The values with spin–orbit coupling rest on a further run, with no atom moved and the spins started along c. All the others leave it out.", "The hull is built from a list of measured and predicted phases of these elements, in the same method. Most of those were relaxed by a learned potential and then loosely by DFT, which in a few left the potential's cell as it was.", "In our tests the cohesive energies of 22 transition metals missed by 0.4 eV per atom on average, and a compound carries its elements' errors in proportion.", "The states at the Fermi level are averaged over about 0.1 eV.", "The formation energy is relative to ferromagnetic hcp Gd, fcc Au and tetragonal In.", "Our list of phases has no other structure of this formula, so none was compared.", "r²SCAN can choose the wrong magnetic order in a metal."], "caution": "Some of these results are doubtful; see the notes after them.", "values": {"formation_energy_eV_per_atom": -0.74, "energy_above_hull_meV_per_atom": 0, "cohesive_energy_eV_per_atom": 4.06, "band_gap_eV": 0.0, "states_at_fermi_level_per_eV_per_atom": 0.41, "unenhanced_sommerfeld_coefficient_mJ_per_K2_per_mol_of_atoms": 0.97, "density_g_per_cm3": 12.92, "volume_Å3_per_atom": 21.4, "magnetic_order": "antiferromagnetic", "kind_of_order_is_decided_in_this_method": false, "net_moment_μB_per_formula_unit": 0.0, "formation_energy_with_spin_orbit_eV_per_atom": -0.745, "band_gap_with_spin_orbit_eV": 0.0, "states_at_fermi_level_with_spin_orbit_per_eV_per_atom": 0.4, "dimensions_of_bonding": 3, "is_polar": false, "nearest_neighbours_Å": {"Au–In": 3.03, "Gd–Au": 3.03}, "neighbours": {"Gd": "8 Au at 3.03 Å and 6 In at 3.50 Å", "Au": "4 Gd at 3.03 Å, 4 In at 3.03 Å and 6 Au at 3.50 Å", "In": "8 Au at 3.03 Å and 6 Gd at 3.50 Å"}, "lowest_mixture_of_other_formulas": [{"formula": "GdAu2", "space_group": "I4/mmm", "share_of_atoms": 0.5, "formation_energy_eV_per_atom": -0.852, "structure_is_from": "the Materials Project"}, {"formula": "AuIn2", "space_group": "Fm-3m", "share_of_atoms": 0.25, "formation_energy_eV_per_atom": -0.312, "structure_is_from": "the Materials Project"}, {"formula": "GdAuIn", "space_group": "P-62m", "share_of_atoms": 0.25, "formation_energy_eV_per_atom": -0.821, "structure_is_from": "the Materials Project"}], "energy_above_that_mixture_meV_per_atom": -31}, "measured": ["Measured at an unlisted temperature: a = 6.940 Å (Besnus et al., Journal of the Less Common Metals, 1986; COD 1510413). The relaxed volume is 2.4% larger.", "Measured: volume 20.89 Å³/atom (diffraction)."], "structure": {"cell": {"a": 6.996}, "sites": [["Gd", "4a", 0, 0, 0], ["Au", "8c", 0.25, 0.25, 0.25], ["In", "4b", 0.5, 0.5, 0.5]], "relaxed_in": "r²SCAN", "before_relaxation": {"source": "a measured one from the Crystallography Open Database", "space_group": "Fm-3m", "cell": {"a": 6.94}, "sites": [["Gd", "4a", 0, 0, 0], ["Au", "8c", 0.25, 0.25, 0.25], ["In", "4b", 0.5, 0.5, 0.5]]}}, "notes_on_the_results": {"notes": ["The relaxed crystal is itself among the listed phases, one from the Materials Project, and the Materials Project or the COD lists a sample in its space group.", "The magnetic order is undecided, since the lowest states are too close to rank with confidence."]}, "run_times": {"relaxation_and_ground_state": ["r²SCAN single point, 5 runs (spin-polarised): from 6 s (4 atoms, 5×5×5 k-mesh) to 33 s (16 atoms, 128 k-points, light settings) on 4 vCPUs (AMD EPYC), summing to 72 s.", "r²SCAN single point, 2 runs (spin-polarised): 17 s (8 atoms, 1,728 k-points) and 35 s (16 atoms, 864 k-points) on 16 vCPUs (AMD EPYC).", "r²SCAN relaxation (4 atoms, 432 k-points, spin-polarised, 4 steps): 9 s on 4 vCPUs (AMD EPYC).", "r²SCAN relaxation, 2 runs (4 atoms, spin-polarised, 4 steps): 10 s (14×14×14 k-mesh) and 10 s (3,456 k-points) on 16 vCPUs (AMD EPYC).", "r²SCAN single point with band energies (8 atoms, 1,728 k-points, bands at 150 k-points, spin-polarised): 22 s on 16 vCPUs (AMD EPYC).", "r²SCAN single point with density of states (8 atoms, 108 k-points, 864-point k-mesh for the density of states, spin-polarised): 10 s on 16 vCPUs (AMD EPYC).", "r²SCAN+SOC single point with density of states (8 atoms, 108 k-points, 864-point k-mesh for the density of states): 2.8 min on 16 vCPUs (AMD EPYC).", "Together these used 78 vCPU-minutes."]}}